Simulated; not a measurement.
{"formula": "CsAcNb2O7", "space_group": "P4/mmm", "property": "effective masses", "method": {"name": "r²SCAN without spin–orbit coupling or phonons, as the bare bands' conductivity masses, averaged over each edge's carriers at 300 K", "program": "The DFT code and BoltzTraP2 26.3.1", "known_error": "In our tests against HSE06 with spin–orbit coupling, r²SCAN's mean masses were 8% off for the electrons of 12 semiconductors and 13% off for the holes of nine, which were mostly too light."}, "notes": ["A carrier's mass is the harmonic mean over directions.", "The distance to the next band is the least at one k-point, among the states within 0.1 eV of the edge.", "Spin–orbit coupling on its heavy atoms can change the masses markedly.", "Values are capped at 50 mₑ. A heavier mass is only rough, and the interpolation's noise can make it far too light.", "The remaining notes are on the crystal's structure and ground state.", "The gap in r²SCAN is typically 20 to 30% too narrow, by our tests."], "values": {"electron_mass_mₑ": 0.57, "electron_masses_by_direction_mₑ": {"in the ab plane": 0.38, "along c": "over 50"}, "electron_density_of_states_mass_mₑ": 1.5, "effective_density_of_conduction_states_at_300_K_per_cm3": 4.8e+19, "conduction_bottom_at": "Γ", "distance_to_the_next_conduction_band_eV": 0.02, "hole_mass_mₑ": 2.6, "hole_masses_by_direction_mₑ": {"in the ab plane": 1.7, "along c": "over 50"}, "hole_density_of_states_mass_mₑ": 5.2, "effective_density_of_valence_states_at_300_K_per_cm3": 3e+20, "valence_top_at": "M", "distance_to_the_next_valence_band_eV": 0.0}, "structure": {"cell": {"a": 3.925, "c": 11.438}, "sites": [["Cs", "1a", 0, 0, 0], ["Ac", "1b", 0, 0, 0.5], ["Nb", "2h", 0.5, 0.5, 0.2959], ["O", "1d", 0.5, 0.5, 0.5], ["O", "2h", 0.5, 0.5, 0.1414], ["O", "4i", 0, 0.5, 0.3312]], "relaxed_in": "r²SCAN", "starting_structure": "a calculated one, made by putting other elements into a structure from the Materials Project or the Crystallography Open Database and relaxing it with the learned potential PET-OMat"}, "ground_state": {"method": "r²SCAN", "program": "dft", "energy_above_hull_meV_per_atom": 0, "magnetic_order": "none"}, "notes_on_the_results": {"notes": ["Electrons, whose edge lies at Γ: 0.38 mₑ in the ab plane and over 44000 along c, with a harmonic mean of 0.57. Their density-of-states mass, with all bands and valleys, is 1.54 mₑ. At the edge's own wavevector, the next band lies 0.03 eV higher. Among the states within 0.1 eV of the edge, that vertical distance falls to about 0.02 eV.", "Holes, whose edge lies at M: 1.70 mₑ in the ab plane and 1100 along c, with a harmonic mean of 2.55. Their density-of-states mass, with all bands and valleys, is 5.21 mₑ. Two bands meet at the edge, to within 5 meV."]}, "run_times": {"this_property": ["r²SCAN single point with band energies, 2 runs (11 atoms, 50 k-points): 9 s (bands at 2 k-points) and 14 s (bands at 44 k-points) on 4 vCPUs (Intel Xeon).", "r²SCAN single point with band energies, 5 runs (11 atoms, 50 k-points): from 7 s (bands at 157 k-points) to 19 s (bands at 320 k-points) on 16 vCPUs, summing to 55 s.", "BoltzTraP2, band interpolation and Boltzmann transport (11 atoms, 5 bands, 477 irreducible k-points): 12 s on 4 vCPUs (AMD EPYC).", "Together these used 17 vCPU-minutes."]}}